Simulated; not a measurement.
{"formula": "Ni5Pt4Cu", "space_group": "C2/m", "property": "orbital make-up of the electronic states", "method": {"name": "r²SCAN, with Löwdin's projections of the states", "program": "our DFT code", "known_error": "In our tests on 61 crystals, our DFT code and VASP agreed within 0.05 eV on a centre and 1 point on a share nine times in ten, but another choice of orbitals often changes a share by 10 to 60% of itself, and typically moves a centre by 0.1 eV, or by 0.3 for an early metal's d and 0.7 for a metal's p."}, "notes": ["Our DFT code projects the states on free atoms' orbitals, made orthogonal by Löwdin's method, and our own script averages over energy, so counts and shares are approximate.", "A shell's centre is the mean energy of the middle 80% of its filled states, over all its element's atoms, and its marks are the means around their 10% and 90% points. Its count includes its share of the bonds, so a formally empty shell has one too.", "Energies are from the Fermi level, and states are counted down to −12 eV. A shell may have gaps between its marks, so its centre is a mean and needn't be a level. Weight in a distant band can pull a mark far out, and the centre too.", "Densities of states are of both spins, and are converged to about 5%, except beside narrow peaks and in dips. Those at the Fermi level are averaged over about 0.1 eV, so beside a steep edge they take in its tail.", "The rest of the states lies in shells that aren't named, such as most elements' outer s, or in no orbital, as between the atoms. Most metals' empty p shells aren't projected on, so their neighbours' counts and shares take in part of that weight.", "These states are calculated without spin–orbit coupling, which would split Pt 5d.", "The remaining notes are on the crystal's structure and ground state.", "r²SCAN can give a metal moments that are too large, or that the real one lacks, and can choose the wrong order."], "structure": {"cell": {"a": 13.409, "b": 3.751, "c": 5.225, "beta": 104.04}, "sites": [["Ni", "2a", 0, 0, 0], ["Ni", "4i", 0.1974, 0, 0.1014], ["Ni", "4i", 0.4022, 0, 0.7003], ["Pt", "4i", 0.2006, 0, 0.6048], ["Pt", "4i", 0.4034, 0, 0.1869], ["Cu", "2c", 0, 0, 0.5]], "relaxed_in": "r²SCAN", "starting_structure": "a calculated one from the Alexandria database"}, "values": {"filled_shells": {"Ni 3d": {"electrons_per_atom": 8.7, "centre_eV": -2.05, "lower_mark_eV": -4.3, "upper_mark_eV": -0.6}, "Pt 5d": {"electrons_per_atom": 9.0, "centre_eV": -3.68, "lower_mark_eV": -5.9, "upper_mark_eV": -0.9}, "Cu 3d": {"electrons_per_atom": 9.7, "centre_eV": -2.62, "lower_mark_eV": -4.5, "upper_mark_eV": -1.1}}, "states_at_the_fermi_level_per_eV_per_atom": 0.89, "mean_states_per_eV_per_atom_in_ranges_from_the_fermi_level": {"−1.5 to 0 eV": 1.72, "−0.3 to 0 eV": 1.06, "0 to 0.3 eV": 0.81, "0 to 1.5 eV": 0.57}, "shares_at_the_fermi_level_percent": {"Ni 3d": 63, "Pt 5d": 22, "Cu 3d": 3, "the rest": 12}, "states_at_the_fermi_level_per_eV_per_atom_of_its_element": {"Ni 3d": 1.12, "Pt 5d": 0.5, "Cu 3d": 0.26}}, "ground_state": {"method": "r²SCAN", "program": "our DFT code", "energy_above_hull_meV_per_atom": 20, "magnetic_order": "ferromagnetic"}, "notes_on_the_results": {"notes": ["Within 1.5 eV of the Fermi level the density of states, per eV and atom and averaged over about 0.1 eV, is highest (2.45) at −1.25 eV. Within 1.5 eV of the Fermi level it is lowest (0.23) at the upper end of that range."]}, "run_times": {"this_property": ["Our DFT code, r²SCAN single point with density of states (10 atoms, 700 k-points, 4,212-point k-mesh for the density of states, spin-polarised): 4.1 min on 16 vCPUs (AMD EPYC)."]}}